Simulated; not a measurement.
{"formula": "ThBiSb", "space_group": "P4/nmm", "property": "plasma frequency and Fermi velocity", "method": {"name": "r²SCAN+rVV10", "program": "The DFT code and BoltzTraP2 26.3.1", "known_error": "In our tests on 28 metals, its plasma frequencies missed the measured ones by 13% in the median and were mostly too high, most of all in the magnets Fe and FeSn, at 1.7 and 2.6 times the measured."}, "notes": ["BoltzTraP2 interpolated the bands from 720 irreducible k-points. The sums over the Fermi surface are at 300 K, without spin–orbit coupling. The plasma frequency is Drude's, unscreened. All electrons are taken to have one mean free path λ, which isn't calculated. Correlations that make electrons heavier are left out."], "structure": {"origin_choice": 2, "cell": {"a": 4.475, "c": 9.198}, "sites": [["Th", "2c", 0.25, 0.25, 0.288], ["Bi", "2a", 0.75, 0.25, 0], ["Sb", "2c", 0.25, 0.25, 0.639]], "relaxed_in": "r²SCAN+rVV10", "starting_structure": "a calculated one from the Alexandria database"}, "values": {"plasma_frequency_eV": 4.67, "rms_fermi_velocity_1e5_m_per_s": 9.21, "resistivity_times_mean_free_path_1e-16_ohm_m2": 22.4, "lowest_plasma_frequency_eV": 3.17, "highest_plasma_frequency_eV": 5.26, "resistivity_times_mean_free_path_along_best_axis_1e-16_ohm_m2": 18.4, "resistivity_times_mean_free_path_along_worst_axis_1e-16_ohm_m2": 39.8}, "ground_state": {"method": "r²SCAN+rVV10", "program": "dft", "energy_above_hull_meV_per_atom": 0, "magnetic_order": "none"}, "notes_on_the_results": {"notes": ["The plasma frequency is 5.26 eV in the ab plane and 3.17 along c, with a root mean square of 4.67. On their own k-mesh, these sums have 0.30 states per eV and atom at the Fermi level.", "The resistivity times λ is 18.4 × 10⁻¹⁶ Ω m² in the ab plane and 39.8 along c, with a harmonic mean of 22.4."]}, "run_times": {"this_property": ["r²SCAN+rVV10 single point with band energies (6 atoms, 294 k-points, bands at 50 k-points): 21 s on 4 vCPUs (Intel Xeon).", "r²SCAN+rVV10 single point with band energies, 6 runs (6 atoms, 294 k-points): from 5 s (bands at 126 k-points) to 28 s (bands at 320 k-points) on 16 vCPUs, summing to 89 s.", "BoltzTraP2, band interpolation and Boltzmann transport, 4 runs (6 atoms, 5 bands): from 10 s (50 irreducible k-points) to 13 s (126 irreducible k-points) on 4 vCPUs (AMD EPYC), summing to 44 s.", "Together these used 28 vCPU-minutes."]}}